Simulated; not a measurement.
{"defect": "a vacancy of N", "passivant": "O", "place": "5.9 Å into the Al₀.₂₅Ga₀.₇₅N from interface 2, the N face, (000-1), of Al₀.₂₅Ga₀.₇₅N under Si₃N₄", "stack": "Si₃N₄ on the polar faces of Al₀.₂₅Ga₀.₇₅N", "series": ["the passivants of one N vacancy (at N63, a vacancy of N) in a stack of Si₃N₄ on the polar faces of Al₀.₂₅Ga₀.₇₅N, by the passivant", "O at the N vacancy of Al₀.₂₅Ga₀.₇₅N in a stack of Si₃N₄ on the polar faces of Al₀.₂₅Ga₀.₇₅N, by its depth at interface 1, the metal face, (0001), of Al₀.₂₅Ga₀.₇₅N under Si₃N₄"], "model": "The clean cell has 292 atoms and is 11.5 × 11.5 Å in the plane. It repeats 12 Å of Al₀.₂₅Ga₀.₇₅N and 11 Å of amorphous Si₃N₄, with no vacuum. In the plane the Al₀.₂₅Ga₀.₇₅N has r²SCAN's lattice constant of GaN (a = 3.184 Å). About a quarter of each plane's cations are Al, at random, but its band edges are an ordered alloy's. The film is one small network of about 3.0 g/cm³, which stands in for the glass. 10% of its atoms are H, which its band edges and permittivity leave out. Interface 1 has ten Ga–N and three Al–N bonds to the film. Interface 2 has seven N–Si bonds to the film, with three threefold N atoms left unbonded to it. Both faces' bonding was chosen by counting electrons, to fill every bond and to offset the crystal's polarisation. In r²SCAN the highest filled level, which lies mostly on N in the film, is 0.5 eV over the channel's valence edge. The cell has one twofold N atom, five fourfold N atoms and one fivefold Si atom. The cell has the bonds of a model of Si₃N₄ on the polar faces of GaN. That is one of 48 networks that were annealed by switching bonds under a model of springs, with 21 H atoms on chosen sorts of site. The learned potential PET-MAD relaxed the lowest, and r²SCAN chose among eight for a low energy, a clean gap, a small field in the channel and a usual density. The cell was aged until 47 anneals and pushes with PET-MAD proposed nothing that r²SCAN put 0.01 eV lower. r²SCAN then relaxed its atoms and its period. A real interface has many local structures, and this is only one.", "method": "Plane-wave PAW DFT in our DFT code, with waves that fade out about a cutoff of 510 eV and end at 561, the one k-point (¼, ¼, ¼) and 0.01 eV of Gaussian smearing. The meta-GGA r²SCAN and the screened hybrid HSE06 each relaxed all the atoms, at a fixed lattice. The learned potential PET-MAD, which knows no charge, relaxed 86 starts of the bare defect and 52 with the passivant, and proposed their forms. Rough neutral single points, and then the relaxed states' orbitals, suggested which charges could be stable with the Fermi level between about 0.0 and 4.0 eV on HSE06's scale below. No charge past ±4 was tried, nor past ±2 in a cell that differs from the clean one only by an O atom or an added H. r²SCAN relaxed the likeliest forms, and any that were built by rule, with the charge +3, +2, +1, 0, −1, −2, −3 or −4 when bare and +1 or 0 with the passivant. In each charge that the bare defect or the passivated one held, it also relaxed any new form among the lowest two that another learned potential found from those forms and 32 or more distortions. For the bare and the passivated defect that search had two rounds, whose starts and forms are counted together, repeats included. The second had more and other distortions, and handed up to twice as many forms to r²SCAN. HSE06 relaxed the lowest of them, and further starts. Each charge's lowest state was then solved again with a free spin and a search for lower electronic states. A charge counts only if it stays at the defect, and its periodic images are removed by this study's own solution of Komsa and Pasquarello's model for layered dielectrics. The single points are only of the charges that HSE06 holds. So small a cell can't show a shallow level. A layer's band edges are calculated apart, in the same functional on a k-mesh, and lined up by the potential at its inner atoms. They are the bulk material's, and lack a thin layer's confinement, though a monolayer's are those of the lone sheet. A crystal's have r²SCAN's shift from spin–orbit coupling, which nothing else has, and a glass's lie in the tails of its bands. No energy has vibrations or temperature.", "known_errors": "Against 10 measured activation energies of H₂'s reaction with dangling bonds and of the H's loss, with zero-point terms, HSE06 was 0.35 eV off on average (16% of their size). That missed our marks, but beat predicting no change between like cases. The others' mean misses were: HISS 0.36 eV (17%), r²SCAN 0.39 eV (18%). At the Si and Ge of a channel, its barriers counted from H₂ in the gas were on average 0.33 eV too low (21%), and its energies to free an H atom 0.48 eV too high (18%). Some of the measured barriers count from H₂ dissolved in the oxide, which could move that first error by 0.1 eV (6%) either way. Those are all in Si, SiGe, SiC or SiO₂, and no other material's, passivant's or step's energy was checked. r²SCAN's anharmonic X–H stretches were on average 2.6% from 12 measured ones, some of them on free surfaces. That failed our check, as it did no better between like cases than predicting no change. Against 10 measured levels of dangling bonds at Si and SiC under SiO₂, HSE06 was 0.58 eV off on average (28% of the gap). That failed our check, as it did no better between like cases than predicting no change. On Si its +1/0 levels were on average 0.31 eV too low (28%), and its 0/−1 levels 0.13 eV too high (12%). On SiC those of a C adatom over a second-layer C, which may not be the measured centre, were 2.01 eV too high (62%). On the hollow site, which was tried afterwards, its +1/0 level was 0.43 eV too low (13%), and its 0/−1 level 0.92 eV too high (28%). Against 46 measured levels of main-group defects in bulk crystals, placed in the middle of such stacks' channels, HSE06 gave a value for 43, and was 0.13 eV off on average (7% of the gap). That missed our marks, but beat predicting no change between like cases. Against 24 measured levels of transition metals placed likewise, HSE06 was 0.18 eV off on average (13% of the gap). That passed our check. Against 9 measured levels in insulators, which are less surely assigned, HSE06 gave a value for 7, and was 0.54 eV off on average (8% of the insulator's calculated gap), mostly too low. That missed our marks, but beat predicting no change between like cases. Against 36 measured valence offsets at insulators, HSE06 was 0.73 eV off on average (36% of their size), mostly too low. That missed our marks, but beat predicting no change between like cases. HSE06's isotropic hyperfine couplings were a median of 22% from 9 measured ones. That missed our marks, but beat predicting no change between like cases. This stack's HSE06 barrier for holes from Al₀.₂₅Ga₀.₇₅N into amorphous Si₃N₄, at its (0001) face, is 0.83 eV (19% of the latter layer's calculated gap) under one laboratory's measurement. This stack's HSE06 barrier for electrons from Al₀.₂₅Ga₀.₇₅N into amorphous Si₃N₄, at its (0001) face, is 0.70 eV (94%) over one laboratory's measurement. At the nitride's K centre (a dangling bond on Si with three N behind it), HSE06 had the neutral's spin on that Si, as measured, at 6 of 6 sites, and the measured negative U at 2 of 6 sites (with no value at 1). The mean of its two levels was 1.22 eV too low (27% of the gap). This is no independent check. A 4×4 k-mesh moved r²SCAN's formation energies of seven defects by up to 0.03 eV (about 1%) in a stack on Si that is 12 Å wide, and a Si vacancy's by 0.18 eV (about 5%) in one of 11 Å. The search for forms had one round unless the method says two, and it can miss a lower one, above all in a glass. After one round, a harder search put some charge over 0.1 eV lower in r²SCAN in 18 of 70 random defects, by 0.55 eV on average (19% of those formation energies) and up to 1.3. After two, a third round did so in 8 of 50 others, by 0.47 eV on average (23% of those formation energies) and up to 1.0. A state with fewer than two unpaired electrons had our DFT code's light search for lower electronic states, and its standard one lowered none of 180 such states. In 139 defects, VASP's r²SCAN levels on the same structures differed by 0.02 eV on average (0.8% of the first layer's HSE06 gap). In 73 cases drawn at random, a wider search from another seed found a passivated form over 0.1 eV lower in r²SCAN for 21, by up to 3.44 eV (74% of its binding energy). In 69 cases, VASP's r²SCAN binding energy on the same structures differed by 0.03 eV on average (0.5%).", "notes": ["In HSE06 the valence band of amorphous Si₃N₄ reaches into the gap of Al₀.₂₅Ga₀.₇₅N, to 0.40 eV, so a level or a Fermi level under that lies in that band.", "Bare: In charge −1 the atoms ended in different forms in HSE06 and r²SCAN, so part of their difference is one of structure.", "With the passivant: At a level outside the gap of Al₀.₂₅Ga₀.₇₅N, one of the two charges would in time give its carrier to those bands. It stays at the defect here, since this thin cell's gap is wider or its own atoms hold it."], "conventions": "Edges, levels and orbitals count from each functional's own valence edge of Al₀.₂₅Ga₀.₇₅N, where that layer comes nearest to the bare defect. A built-in field makes that edge vary with depth, which moves any energy that changes the charge. A binding energy is what it takes to remove the passivant, and a reaction energy is negative where passivation gives energy off. An energy at an edge or at mid-gap has the Fermi level there in Al₀.₂₅Ga₀.₇₅N, and each defect in its lowest held charge. Atoms keep their numbers in the clean stack, added ones follow those, and z runs across the layers. Each near atom is at its periodic image nearest the defect, so a bond may cross the cell's edge. An IAO charge is an atom's charge in our DFT code's intrinsic atomic orbitals.", "band_edges_eV": {"HSE06": {"Al₀.₂₅Ga₀.₇₅N": {"valence": 0.0, "conduction": 3.72}, "amorphous Si₃N₄": {"valence": 0.4, "conduction": 4.84}}, "HISS": {"Al₀.₂₅Ga₀.₇₅N": {"valence": 0.0, "conduction": 4.6}, "amorphous Si₃N₄": {"valence": 0.35, "conduction": 5.63}}, "TASK": {"Al₀.₂₅Ga₀.₇₅N": {"valence": 0.0, "conduction": 3.68}, "amorphous Si₃N₄": {"valence": 0.46, "conduction": 4.97}}, "r²SCAN": {"Al₀.₂₅Ga₀.₇₅N": {"valence": 0.0, "conduction": 2.9}, "amorphous Si₃N₄": {"valence": 0.49, "conduction": 4.05}}, "G₀W₀ from HSE06, in the bulk crystal, on HSE06's scale, with no like correction to the defect's levels": {"known_error": "G₀W₀'s edges aren't shown to be better than the hybrids'. It has no vertex terms or vibrations, its gap of Si is 1.41 eV, or 26% over the 1.12 measured at room temperature, and a start from r²SCAN made seven crystals' gaps 6 to 15% narrower.", "Al₀.₂₅Ga₀.₇₅N": {"valence": -0.83, "conduction": 3.66}}}, "binding_energy_eV": {"against a free O atom": {"with both in charge +1": {"HSE06": 8.65, "HISS": 8.92, "r²SCAN": 9.03}, "with both in charge 0": {"HSE06": 7.99, "HISS": 8.24}, "with both in charge −1": {"HSE06": 7.86, "HISS": 8.02}, "at the valence edge": {"HSE06": 8.65, "HISS": 8.92, "r²SCAN": 9.03}, "at mid-gap": {"HSE06": 8.65, "HISS": 8.92, "r²SCAN": 9.03}, "at the conduction edge": {"HSE06": 8.17, "HISS": 8.02, "r²SCAN": 8.86}}}, "reaction_energy_at_mid-gap_eV": {"exchanging atoms with O₂ molecules": {"HSE06": -5.94, "HISS": -6.39, "r²SCAN": -6.21}, "from H₂O, giving off H₂": {"HSE06": -3.32, "HISS": -3.63, "r²SCAN": -3.72}}, "effect on the gap of Al₀.₂₅Ga₀.₇₅N": {"bare, it has a deep level in the gap; with the passivant, it has the charge +1 across the gap, as a fixed charge or an ionised donor": ["HSE06", "r²SCAN"], "bare, it has a deep level in the gap; with the passivant, it has a deep level in the gap": ["HISS", "TASK"]}, "lowest_held_charges_as_the_Fermi_level_rises_through_that_gap": {"bare": {"HSE06": ["+1", "0", "−1"], "HISS": ["+1", "0", "−1"], "TASK": ["+1", "0", "−1"], "r²SCAN": ["+1", "0"]}, "passivated": {"HSE06": ["+1"], "HISS": ["+1", "−1"], "TASK": ["+1", "−1"], "r²SCAN": ["+1"]}}, "charge_transition_levels_eV": {"bare": {"+1/0": {"HSE06": 3.38, "HISS": 3.92, "TASK": 2.98, "r²SCAN": 2.73}, "0/−1": {"HSE06": 3.58, "HISS": 4.01, "TASK": 3.37, "r²SCAN": 3.06}}, "passivated": {"+1/0, which are never the lowest together in HSE06": {"HSE06": 4.04, "HISS": 4.6, "TASK": 3.92}, "+1/−1": {"HSE06": 3.88, "HISS": 4.42, "TASK": 3.65}, "0/−1, which are never the lowest together in HSE06": {"HSE06": 3.72, "HISS": 4.24, "TASK": 3.38}}}, "agreement_of_the_functionals": {"spread_of_the_binding_energy_at_mid-gap": "0.38 eV, or 4% of HSE06's binding energy", "all_give_the_reaction_with_the_elements_one_sign": true}, "bare_at_mid-gap_in_HSE06": [{"charge": "+1", "net_spin_moment_mu_B": 0, "atoms": [{"atom": "Al88", "bonds_angstrom": {"N62": 1.845, "N103": 1.855, "N70": 1.857}, "bond_angles_degrees": [111.4, 113.6, 114.6], "iao_charge": 0.98, "iao_charge_in_the_clean_stack": 1.08}, {"atom": "Al81", "bonds_angstrom": {"N96": 1.854, "N65": 1.857, "N66": 1.858}, "bond_angles_degrees": [111.9, 112.6, 115.7], "iao_charge": 0.98, "iao_charge_in_the_clean_stack": 1.08}, {"atom": "Ga48", "bonds_angstrom": {"N36": 1.939, "N44": 1.949, "N43": 1.955}, "bond_angles_degrees": [105.1, 108.6, 109.5], "iao_charge": 0.6, "iao_charge_in_the_clean_stack": 0.84}, {"atom": "Ga89", "bonds_angstrom": {"N75": 1.928, "N104": 1.936, "N73": 1.938}, "bond_angles_degrees": [108.2, 108.3, 110.9], "iao_charge": 0.65, "iao_charge_in_the_clean_stack": 0.85}], "distances_across_the_defect_angstrom": {"Ga48–Ga89": 3.04, "Al81–Ga48": 3.16, "Al88–Ga48": 3.22, "Al81–Ga89": 3.32, "Al88–Ga89": 3.32, "Al88–Al81": 3.47}, "largest_move_of_a_host_atom_angstrom": {"within 5 Å": 0.16, "beyond": 0.06}, "localised_orbitals": [{"eV": 3.86, "spin": "both", "filling": 0.0, "share_on_the_near_atoms": 0.71, "largest_shares": {"Ga89": 0.2, "Ga48": 0.14, "N104": 0.06, "Al88": 0.05}}, {"eV": 4.04, "spin": "both", "filling": 0.0, "share_on_the_near_atoms": 0.51, "largest_shares": {"Al88": 0.14, "Ga48": 0.07, "Ga89": 0.06, "Al81": 0.04}}, {"eV": 4.13, "spin": "both", "filling": 0.0, "share_on_the_near_atoms": 0.66, "largest_shares": {"Al81": 0.16, "Ga48": 0.1, "Al88": 0.08, "Ga89": 0.07}}], "included_correction_for_periodic_images_eV": 0.11}], "passivated_in_HSE06": [{"charge": "+1", "net_spin_moment_mu_B": 0, "atoms": [{"atom": "O293", "bonds_angstrom": {"Al88": 1.937, "Al81": 1.945, "Ga48": 2.061, "Ga89": 2.122}, "bond_angles_degrees": [105.2, 106.5, 109.7, 109.9, 110.5, 114.5], "iao_charge": -0.77}], "new_bonds_angstrom": {"Ga48–O293": 2.06, "Al81–O293": 1.94, "Al88–O293": 1.94, "Ga89–O293": 2.12}, "largest_move_of_a_host_atom_angstrom": {"within 5 Å": 0.12, "beyond": 0.02}, "included_correction_for_periodic_images_eV": 0.11, "near_atoms_angstrom": {"O293": [-0.3, 0.29, 0.12], "Al88": [-0.8, -1.48, 0.71], "Al81": [1.47, 0.86, 0.68], "Ga48": [-0.33, 0.37, -1.94], "Ga89": [-1.75, 1.72, 0.75], "N65": [2.69, -0.4, 0.02], "N62": [0.48, -2.68, 0.09], "N36": [1.43, 0.88, -2.43], "N43": [-0.81, -1.39, -2.5], "N96": [1.42, 0.85, 2.54], "N103": [-0.78, -1.44, 2.58], "N70": [-2.51, -1.92, 0.07], "N66": [1.85, 2.61, 0.07], "Ga78": [2.28, -2.19, 0.7], "Ga108": [-0.34, 0.36, 3.22], "Ga47": [0.51, -2.72, -1.86], "Al50": [2.75, -0.42, -1.92]}}, {"charge": "0", "net_spin_moment_mu_B": 1, "atoms": [{"atom": "O293", "bonds_angstrom": {"Al88": 1.827, "Al81": 1.833, "Ga48": 1.947}, "bond_angles_degrees": [113.5, 117.0, 124.6], "iao_charge": -0.81}, {"atom": "Ga89", "bonds_angstrom": {"N75": 1.951, "N104": 1.957, "N73": 1.964}, "bond_angles_degrees": [109.9, 110.1, 111.0], "iao_charge": 0.64, "iao_charge_in_the_clean_stack": 0.85}], "new_bonds_angstrom": {"Ga48–O293": 1.95, "Al81–O293": 1.83, "Al88–O293": 1.83}, "largest_move_of_a_host_atom_angstrom": {"within 5 Å": 0.1, "beyond": 0.05}, "hirshfeld_spins": {"Ga89": 0.3, "O293": 0.12, "N73": 0.06, "N75": 0.06}, "hyperfine_couplings_MHz": [{"atom": "Ga89", "isotope": "Ga-69", "isotropic": 2507.7, "principal_values": [2434.8, 2435.6, 2652.8]}, {"atom": "O293", "isotope": "O-17", "isotropic": -228.5, "principal_values": [-262.3, -211.9, -211.2]}, {"atom": "Ga48", "isotope": "Ga-69", "isotropic": 64.3, "principal_values": [60.3, 61.0, 71.7]}, {"atom": "N73", "isotope": "N-14", "isotropic": 46.3, "principal_values": [43.5, 43.7, 51.7]}], "localised_orbitals": [{"eV": 3.25, "spin": "up", "filling": 1.0, "share_on_the_near_atoms": 0.56, "largest_shares": {"Ga89": 0.3, "O293": 0.14, "N73": 0.07, "N75": 0.07}}], "included_correction_for_periodic_images_eV": 0.0}, {"charge": "−1", "net_spin_moment_mu_B": 0, "atoms": [{"atom": "O293", "bonds_angstrom": {"Al88": 1.724, "Al81": 1.732}, "bond_angles_degrees": [147.7], "iao_charge": -0.91}], "new_bonds_angstrom": {"Ga48–Ga89": 2.61, "Al81–O293": 1.73, "Al88–O293": 1.72}, "largest_move_of_a_host_atom_angstrom": {"within 5 Å": 0.29, "beyond": 0.17}, "localised_orbitals": [{"eV": 2.63, "spin": "both", "filling": 1.0, "share_on_the_near_atoms": 0.64, "largest_shares": {"Ga89": 0.2, "Ga48": 0.2, "O293": 0.15, "N44": 0.1}}], "included_correction_for_periodic_images_eV": 0.11}], "higher_forms_with_the_passivant": {"charge −1": {"HSE06": [{"eV_higher": 1.45, "net_spin_moment_mu_B": 0, "new_bonds_angstrom": {"Ga48–O293": 1.95, "Al81–O293": 1.85, "Ga87–Ga89": 2.53, "Al88–O293": 1.84, "Ga89–Ga90": 2.46}}]}}, "charges_tried_and_not_held_with_the_passivant": {"r²SCAN": {"0": "an electron lay in the stack's own empty states, wholly or in part"}}, "run_times": ["r²SCAN relaxation in our DFT code, 34 runs (291 to 292 atoms): 58 to 1,235 s each on 16 vCPUs (AMD EPYC, Intel Xeon, Intel Xeon Platinum 8259CL).", "search of the defect's forms with the learned potential PET-MAD, 4 runs (291 to 292 atoms): 196 to 618 s each on 16 vCPUs (AMD EPYC).", "r²SCAN single point with a search for lower states in our DFT code, 4 runs (291 to 292 atoms): 137 to 864 s each on 16 vCPUs (AMD EPYC, Intel Xeon).", "r²SCAN rough single points on the proposed forms in our DFT code, 10 runs (291 to 292 atoms): 57 to 228 s each on 16 vCPUs (AMD EPYC, AMD EPYC 9755, Intel Xeon, Intel Xeon 6975P-C).", "relaxations with a learned potential, and not DFT, 8 runs (291 to 292 atoms): 6 to 14 s each on one shared H100.", "HSE06 relaxation in our DFT code, 4 runs (291 to 292 atoms): 340 to 503 s each on 16 vCPUs (AMD EPYC, Intel Xeon).", "HSE06 single point with a search for lower states in our DFT code (292 atoms): 37 s on one H200.", "HSE06 relaxation in our DFT code, 2 runs (291 atoms): 379 to 1,050 s each on 32 vCPUs (AMD EPYC).", "HSE06 single point with a search for lower states in our DFT code, 3 runs (291 atoms): 728 to 1,666 s each on 32 vCPUs (AMD EPYC, AMD EPYC 9755, Intel Xeon).", "HISS single point with a search for lower states in our DFT code, 3 runs (291 atoms): 845 to 1,072 s each on 32 vCPUs (AMD EPYC, AMD EPYC 9755).", "HISS single point with a search for lower states in our DFT code (292 atoms): 59 s on one H200.", "TASK single point with a search for lower states in our DFT code, 4 runs (291 to 292 atoms): 134 to 499 s each on 16 vCPUs (AMD EPYC, AMD EPYC 9755, Intel Xeon).", "r²SCAN relaxation in our DFT code, 5 runs (292 atoms): 13 to 22 s each on one H100.", "r²SCAN single point with a search for lower states in our DFT code (292 atoms): 20 s on one H100.", "HSE06 relaxation in our DFT code, 5 runs (292 atoms): 17 to 43 s each on one H100.", "HSE06 single point with a search for lower states in our DFT code, 3 runs (292 atoms): 36 to 47 s each on one H100.", "HISS single point with a search for lower states in our DFT code, 3 runs (292 atoms): 63 to 73 s each on one H100.", "TASK single point with a search for lower states in our DFT code, 3 runs (292 atoms): 15 to 20 s each on one H100."]}